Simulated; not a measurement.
{"formula": "Zn4Ni5Te3O18", "space_group": "C2/c", "property": "orbital make-up of the electronic states", "method": {"name": "r²SCAN+U (U = 2.4 eV on Ni), with Löwdin's projections of the states", "program": "our DFT code", "known_error": "In our tests on eleven compounds of Cr to Ni, VASP's U, which acts on other orbitals than our DFT code's, gave the d states 1 to 9 points more of the valence edge, in one made the lowest empty state another band's, and moved the d states' centre up by up to 0.4 eV and the anion's p down by up to 0.6 in the five where those were compared, while another choice of orbitals often changes a share by 10 to 60% of itself."}, "notes": ["Our DFT code projects the states on free atoms' orbitals, made orthogonal by Löwdin's method, and our own script averages over energy, so counts and shares are approximate.", "A shell's centre is the mean energy of the middle 80% of its filled states, over all its element's atoms, and its marks are the means around their 10% and 90% points. Its count includes its share of the bonds, so a formally empty shell has one too.", "What a shell has below the lowest energy that is counted, as in the 2s bands of N, O and F, is left out, so its count can be short.", "In our tests against measurement (in arXiv:1505.05245 and arXiv:2007.11150), r²SCAN put the d states of Zn and Cd 1.6 to 3.2 eV too high.", "Energies are from the valence-band top, and states are counted down to −12 eV, or −17 for Zn 3d and Te 5s. A shell may have gaps between its marks, so its centre is a mean and needn't be a level. Weight in a distant band can pull a mark far out, and the centre too.", "The U lowers the filled states of the shell that it acts on and raises the empty ones, so these figures depend on its size.", "The shares of the highest filled and the lowest empty state are means over any states that are degenerate with them. Those within 0.3 eV can differ, since a flatter band nearby can outweigh that state.", "These states are calculated without spin–orbit coupling, which would split Te 5p.", "The remaining notes are on the crystal's structure and ground state.", "In our tests on oxides of divalent Mn or Ni, the gap in r²SCAN with a U was mostly too narrow, by up to 1.8 eV.", "r²SCAN+U can choose the wrong magnetic order, or give one to a crystal that really has none."], "caution": "Some of these results are doubtful; see the notes after them.", "values": {"filled_shells": {"Zn 3d": {"electrons_per_atom": 9.9, "centre_eV": -4.84, "lower_mark_eV": -6.1, "upper_mark_eV": -2.7}, "Ni 3d": {"electrons_per_atom": 8.2, "centre_eV": -2.59, "lower_mark_eV": -5.1, "upper_mark_eV": -0.8}, "Te 5s": {"electrons_per_atom": 0.7, "centre_eV": -10.17, "lower_mark_eV": -10.6, "upper_mark_eV": -6.9}, "Te 5p": {"electrons_per_atom": 1.2, "centre_eV": -6.03, "lower_mark_eV": -7.2, "upper_mark_eV": -2.8}, "O 2p": {"electrons_per_atom": 5.2, "centre_eV": -3.27, "lower_mark_eV": -6.6, "upper_mark_eV": -0.7}}, "shares_within_0.3_eV_of_the_valence_band_top_percent": {"O 2p": 72, "Ni 3d": 24, "Zn 3d": 1, "the rest": 2}, "shares_within_0.3_eV_of_the_conduction_band_bottom_percent": {"O 2p": 23, "Te 5s": 18, "Ni 3d": 2, "the rest": 56}, "shares_of_the_highest_filled_state_percent": {"O 2p": 70, "Ni 3d": 27, "Zn 3d": 1, "the rest": 2}, "shares_of_the_lowest_empty_state_percent": {"O 2p": 19, "Te 5s": 18, "Ni 3d": 2, "the rest": 61}}, "structure": {"cell": {"a": 14.633, "b": 8.781, "c": 10.264, "beta": 94.91}, "sites": [["Zn", "8f", 0.0191, 0.3444, 0.0446], ["Zn", "8f", 0.2002, 0.1441, 0.9246], ["Ni", "4e", 0, 0.821, 0.25], ["Ni", "8f", 0.1494, 0.1552, 0.2676], ["Ni", "8f", 0.1657, 0.3093, 0.5488], ["Te", "4a", 0, 0, 0], ["Te", "8f", 0.1619, 0.4974, 0.798], ["O", "8f", 0.0717, 0.0054, 0.6642], ["O", "8f", 0.0702, 0.1684, 0.9345], ["O", "8f", 0.0776, 0.1611, 0.437], ["O", "8f", 0.0876, 0.4917, 0.4464], ["O", "8f", 0.0938, 0.3474, 0.2045], ["O", "8f", 0.0951, 0.3388, 0.7058], ["O", "8f", 0.2282, 0.3307, 0.3795], ["O", "8f", 0.2472, 0.35, 0.8868], ["O", "8f", 0.246, 0.479, 0.6585]], "relaxed_in": "r²SCAN+U (U = 2.4 eV on Ni)", "starting_structure": "a calculated one from the Materials Project"}, "ground_state": {"method": "r²SCAN+U", "program": "our DFT code", "energy_above_hull_meV_per_atom": 6, "magnetic_order": "antiferromagnetic", "kind_of_order_is_decided_in_this_method": false}, "notes_on_the_results": {"notes": ["The rest of the states lies in shells that aren't named, such as most elements' outer s, or in no orbital, as between the atoms. At the conduction-band bottom it is so large that the named shells are a poor description. Most metals' empty p shells aren't projected on, so their neighbours' counts and shares take in part of that weight.", "The remaining notes are on the crystal's structure and ground state.", "The magnetic order is undecided, since the lowest states are too close to rank with confidence.", "The gap depends on the order: in r²SCAN+U and on the same k-points, another state, with a net moment of 2.0 μB per formula unit, has a gap that is 0.06 eV narrower."]}, "run_times": {"this_property": ["Our DFT code, r²SCAN+U single point with density of states (60 atoms, 48 k-points, 384-point k-mesh for the density of states, spin-polarised): 60 min on 16 vCPUs (Intel Xeon)."]}}